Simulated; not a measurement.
{"formula": "LiFeP", "space_group": "P4/nmm", "property": "magnetocrystalline anisotropy and orbital moments", "method": {"name": "r²SCAN with spin–orbit coupling, in the projected form, by second variation, summed by tetrahedra", "program": "dft", "known_error": "On 20 ferromagnetic metals in our tests, given their measured structures and orders, it had the measured easy direction for 16 and the anisotropy constant within a factor of two for 10, but another order can reverse its sign. r²SCAN has no unique form for spins that can tilt. On 60 random magnets with small cells, in the DFT code but with smearing, older PAW data and coarser k-meshes, the spin–orbit part in its multicollinear form, which we trust less, differed from the projected form's by a median of 21%, and had the other sign for 6. In the projected form, second variation came within 10% of self-consistent runs for 56 of the 58 of those that had both."}, "notes": ["In the calculated order, spins are opposed in half of the Fe–Fe pairs at 2.64 Å and in all at 3.73 Å. The real crystal's pattern can be another.", "The anisotropy is for 0 K, and includes the dipolar energy. We haven't tested the orbital moments against measurements.", "The remaining notes are on the crystal's structure and ground state.", "In square sheets of Fe in tetrahedra, r²SCAN gives moments that are too large, and often a gap. Real crystals with such sheets are mostly metals, with smaller moments or, as in FeSe and LiFeAs, no magnetic order.", "r²SCAN can give a metal moments that are too large, or that the real one lacks, and can choose the wrong order."], "caution": "The crystal's structure or ground state is in some doubt; see the notes after the results.", "values": {"anisotropy_constant_MJ_per_m3": 0.077, "anisotropy_energy_meV_per_magnetic_atom": 0.02, "easy_axis": "c", "hard_axis": "[1 −1 0]", "direction_is_clear_of_the_k_point_error": true, "orbital_moments_μB": {"spins along c": {"Fe": 0.042}, "spins along [110]": {"Fe": 0.049}}}, "structure": {"origin_choice": 2, "cell": {"a": 3.733, "c": 6.026}, "sites": [["Li", "2c", 0.25, 0.25, 0.349], ["Fe", "2a", 0.75, 0.25, 0], ["P", "2c", 0.25, 0.25, 0.7783]], "relaxed_in": "r²SCAN", "starting_structure": "a calculated one from the Materials Project"}, "ground_state": {"method": "r²SCAN", "program": "dft", "energy_above_hull_meV_per_atom": 0, "magnetic_order": "antiferromagnetic"}, "notes_on_the_results": {"notes": ["Spin–orbit coupling is added to the collinear state by second variation. In r²SCAN the spin moments within atomic spheres are Fe ±2.39 μB.", "The easiest direction is c. Spins along [110] cost 0.0202 meV per magnetic atom more, and along [1 −1 0], the hardest, 0.0303. The barrier between the first two is K = 0.077 MJ/m³, to within about 0.008 from the k-points and how they are summed. The order has less symmetry than the crystal, and these directions are for one of its domains.", "In meV per magnetic atom, the energy along [110] less that along c is made of −0.029 from spin–orbit coupling in second variation with smearing, +0.000 from removing the smearing and +0.049 from the dipolar fields between the atoms (without a sample's shape). Half the change in each element's spin–orbit energy is Li +0.000, Fe −0.027, P +0.001. That splits what two elements cause together equally between them, and would add up to the first part if second order were exact.", "Orbital moments are means over a site's atoms, projected on orthogonalised (Löwdin) atomic orbitals, in second variation, and positive where parallel to the atom's spin.", "The dipolar part is summed over the spin density of the run without spin–orbit coupling. It leaves out each atom's field on itself, taking an atom to be all the points that lie nearest to it. With touching spheres as the atoms, it would be +0.048 meV per magnetic atom, in place of +0.049.", "In its projected form, r²SCAN sees the spin density only along the direction that is being tested, so a tilt of the spins away from that direction has no exchange field.", "The finest k-mesh has 1,944 points. The directions' energies are summed on it by tetrahedra, which have no smearing but converge more slowly with the k-mesh. The density, the spin and orbital moments and the elements' shares have a Gaussian smearing of 0.1 eV. The PAW data and the cutoff, of 561 eV, are the defaults of the DFT code.", "The remaining notes are on the crystal's structure and ground state.", "Learned potentials relaxed some other structures of this formula and put them higher, and DFT didn't calculate them, so one may still be lower.", "In its magnetic order, a distortion strains the crystal by up to 1.5%, which is averaged out in the structure that is given."]}, "run_times": {"this_property": ["r²SCAN single point (12 atoms, 243 k-points, spin-polarised): 15 s on 4 vCPUs (Intel Xeon).", "NumPy and SciPy, dipolar sum over the spin density: 4 s on 4 vCPUs (Intel Xeon).", "r²SCAN single point with force-theorem magnetic anisotropy, continued from the converged state (12 atoms, 243 k-points, 1,944-point k-mesh for the non-self-consistent bands, spin-polarised): 5.3 min on 4 vCPUs (Intel Xeon).", "Together these used 23 vCPU-minutes."]}}